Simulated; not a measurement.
{"formula": "Ni21B6Sb2", "space_group": "Fm-3m", "property": "magnetic moments under pressure", "method": {"name": "r²SCAN, from cells of slightly less and more volume with the shape and atoms relaxed, at 0 K", "program": "dft", "known_error": "In our tests of r²SCAN on three strongly magnetic metals, the net moment's fall with pressure was within 12% of the measured one in two of them, but three times too small in YFe₂, and in 29 crystals whose d ln m/d ln V was 1 or more, another meta-GGA found no magnetic order in half, and typically differed by a factor of two in the rest."}, "notes": ["The values leave out spin–orbit coupling.", "The remaining notes are on the crystal's structure and ground state.", "r²SCAN can give a metal moments that are too large, or that the real one lacks, and can choose the wrong order."], "structure": {"cell": {"a": 10.492}, "sites": [["Ni", "4a", 0, 0, 0], ["Ni", "32f", 0.3843, 0.3843, 0.3843], ["Ni", "48h", 0, 0.168, 0.168], ["B", "24e", 0.272, 0, 0], ["Sb", "8c", 0.25, 0.25, 0.25]], "relaxed_in": "r²SCAN", "starting_structure": "a measured one from the Crystallography Open Database"}, "values": {"log_moment_slope_with_log_volume": 4.5, "hydrostatic_bulk_modulus_GPa": 233}, "ground_state": {"method": "r²SCAN", "program": "dft", "energy_above_hull_meV_per_atom": 0, "magnetic_order": "ferromagnetic"}, "notes_on_the_results": {"notes": ["With 2% less and more volume (steps of 0.02 in ln V), and the shape and atoms relaxed, in the same magnetic order, the pressure changes by +4.88 and −4.43 GPa, which is a bulk modulus of 233 GPa.", "The integral of the spin density's size, which is 0.06 μB per atom, changes by −9.05% when squeezed and by +8.96% when stretched, so d ln m/d ln V is 4.50. The net moment changes by −0.120 and +0.115 μB per formula unit."]}, "run_times": {"this_property": ["r²SCAN relaxation in a fixed cell, 3 runs (29 atoms, 7×7×7 k-mesh, spin-polarised): from 56 s (3 steps) to 65 s (4 steps) on 16 vCPUs (AMD EPYC), summing to 3.0 min."]}}